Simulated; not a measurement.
{"formula": "Cr5Si", "space_group": "Cmmm", "property": "magnetic ground state among collinear orders", "method": {"name": "r²SCAN", "program": "dft", "known_error": "On metals of V to Ni other than oxides and halides in our tests, it told rightly whether a magnet has a net moment or is an antiferromagnet in 82 of 96, made strong magnets' net moments 14% too large on average, and gave moments to 13 of 22 that have no magnetic order. Its competing phases and elements may have used one too. Put on one zero, their energies agreed within 0.13 meV per atom in nine of ten, but about one magnetic run in fifty ended in another state."}, "notes": ["The moments are spins alone, and a site's is that within a sphere whose radius is about 0.4 of its atom's shortest bond.", "A label such as Cr1 counts that element's sites, in the structure's order.", "r²SCAN puts the magnetic metals Cr, Fe and Co too low in energy beside many of their compounds, so one that has been made can seem unstable, most of all where that element is among its competing phases.", "r²SCAN can give a metal moments that are too large, or that the real one lacks, and can choose the wrong order."], "caution": "Some of these results are doubtful; see the notes after them.", "values": {"magnetic_order": "antiferromagnetic", "kind_of_order_is_decided_in_this_method": true, "net_moment_μB_per_formula_unit": 0.0, "site_moments_μB": {"Cr1": [2.23, -2.23], "Cr2": [2.06, -2.06], "Cr3": [1.97, -1.97], "Si": [0.05, -0.05]}, "list_of_orders": [{"order": "the ground state's order (spins opposed in all of the Cr3–Cr3 pairs at 2.48 Å and all of the Cr1–Cr2 pairs at 2.52 Å)", "energy_meV_per_magnetic_atom": -206}, {"order": "spins opposed in all of the Cr3–Cr3 pairs at 2.48 Å (1.6 μB on only 4/5 of the Cr)", "energy_meV_per_magnetic_atom": -71}, {"order": "no moments", "energy_meV_per_magnetic_atom": 0}]}, "structure": {"cell": {"a": 4.105, "b": 8.723, "c": 4.113}, "sites": [["Cr", "2a", 0, 0, 0], ["Cr", "4i", 0, 0.3323, 0], ["Cr", "4j", 0, 0.1706, 0.5], ["Si", "2c", 0.5, 0, 0.5]], "relaxed_in": "r²SCAN", "starting_structure": "a calculated one from the Alexandria database"}, "ground_state": {"method": "r²SCAN", "program": "dft", "energy_above_hull_meV_per_atom": 44}, "notes_on_the_results": {"notes": ["By their coarse meshes of k-points, the list's energies can be several meV off.", "Spins are opposed in all of the Cr3–Cr3 pairs at 2.48 Å and in all of the Cr2–Cr3 pairs at 2.49 Å. The spins form alternating (101) layers, 1.5 Å apart.", "This is the lowest state found from 44 collinear starts. The list's distances and energies, per Cr, are from rougher runs with fewer k-points, on one structure close to the final one. With the two compared states relaxed and with the full k-points, this state lies 115 meV per Cr below the state without moments."]}}